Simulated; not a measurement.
{"formula": "Ba2CdAsP", "space_group": "Cmc2_1", "property": "band gap", "method": {"name": "HSE06, without phonons or spin–orbit coupling, but for the values that name the coupling", "program": "dft", "known_error": "In our tests on 150 semiconductors to which it gave 1 to 4 eV, HSE06 missed the measured gap by 0.3 eV on average, and was up to about 1 eV too narrow in ionic ones."}, "structure": {"cell": {"a": 4.523, "b": 17.112, "c": 8.079}, "sites": [["Ba", "4a", 0, 0.0414, 0], ["Ba", "4a", 0, 0.2073, 0.3437], ["Cd", "4a", 0, 0.4043, 0.149], ["As", "4a", 0, 0.4391, 0.8019], ["P", "4a", 0, 0.1701, 0.7258]], "relaxed_in": "r²SCAN+rVV10", "starting_structure": "a calculated one, made by putting other elements into a structure from the Materials Project or the Crystallography Open Database and relaxing it with the learned potential PET-OMat"}, "values": {"band_gap_eV": 1.15, "gap_type": "direct", "valence_top_at": "Γ", "conduction_bottom_at": "Γ", "least_direct_gap_eV": 1.15, "band_gap_with_spin_orbit_eV": 1.13}, "ground_state": {"method": "r²SCAN+rVV10", "program": "dft", "energy_above_hull_meV_per_atom": 0, "band_gap_eV": 0.83, "magnetic_order": "none"}, "notes_on_the_results": {"notes": ["The gap with spin–orbit coupling is HSE06's, less the 0.02 eV that the coupling takes from the gap in r²SCAN on this structure."]}, "run_times": {"this_property": ["HSE06 single point with band energies (10 atoms, 48 k-points, bands at 1 k-point): 51 s on 16 vCPUs (Intel Xeon).", "r²SCAN single point, 2 runs (10 atoms): 16 s (45 k-points) and 48 s (144 k-points) on 4 vCPUs (Intel Xeon).", "r²SCAN single point with band energies (10 atoms, 80 k-points, bands at 96 k-points): 28 s on 16 vCPUs (Intel Xeon).", "r²SCAN single point with band energies (10 atoms, 80 k-points, bands at 4 k-points): 38 s on 4 vCPUs (Intel Xeon).", "r²SCAN+SOC single point with band energies (10 atoms, 48 k-points, with a search for the band edges over many further k-points): 88 s on 16 vCPUs (Intel Xeon).", "Together these used 51 vCPU-minutes.", "Of these, the runs added for a study of the band edges with spin–orbit coupling (methods run: r²SCAN, r²SCAN+SOC) used 38 vCPU-minutes.", "A calculation may also rest on runs that weren't added for it."]}}